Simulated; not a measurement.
{"formula": "Rh2Pt8Sn", "space_group": "C2/m", "property": "Mössbauer parameters", "of": {"nucleus": "119Sn"}, "method": {"name": "r²SCAN", "program": "dft", "known_error": "In our tests its isomer shifts missed 27 measured ones by 0.12 mm/s on average, and its splittings were typically a quarter off, and too large for tin(II)."}, "notes": ["The parameters are for atoms at rest. Velocities are for the γ ray of 23.87 keV. The splitting has the sign of eQVzz, for the excited level's tabulated quadrupole moment Q of −132 mb (Stone, IAEA, INDC(NDS)-0833, 2021).", "The hyperfine field rests on the calculated magnetic order, leaves out its orbital and dipolar parts, and isn't given as a value. At Sb in Pd₂MnSb it was 15% too large (Phys. Rev. C 13, OSTI 7362589).", "The isomer shift is against CaSnO₃ or SnO₂, from the density at the nucleus by a straight line that is fitted to the measured shifts of 27 sites. How well it ranks similar crystals hasn't been tested.", "Spin–orbit coupling is left out, which can move the gradients at and beside Pt and Sn. In our tests it moved some heavy elements' by next to nothing, and Bi's in Bi₂Se₃ by over half.", "The gradients are those of the magnetic state, whose order, uneven filling of the orbitals or slight distortion can give a site a gradient or an asymmetry that the structure's symmetry forbids.", "The remaining notes are on the crystal's structure and ground state.", "The magnetic orders were compared without spin–orbit coupling, which is strong on Rh, and can change which is lowest.", "r²SCAN can give a metal moments that are too large, or that the real one lacks, and can choose the wrong order."], "structure": {"cell": {"a": 14.255, "b": 3.944, "c": 6.255, "beta": 105.17}, "sites": [["Rh", "4i", 0.275, 0, 0.3677], ["Pt", "4i", 0.0942, 0, 0.4532], ["Pt", "4i", 0.1835, 0, 0.9144], ["Pt", "4i", 0.3611, 0, 0.8107], ["Pt", "4i", 0.4523, 0, 0.275], ["Sn", "2a", 0, 0, 0]], "relaxed_in": "r²SCAN", "starting_structure": "a calculated one from the Alexandria database"}, "values": {"sites": {"Sn": {"isomer_shift_mm_per_s": 1.1, "quadrupole_splitting_mm_per_s": -0.12, "Vzz_1e21_V_per_m2": 1.35, "asymmetry": 0.72, "Vzz_axis": "along b", "contact_hyperfine_field_T": null}}}, "ground_state": {"method": "r²SCAN", "program": "dft", "energy_above_hull_meV_per_atom": 37, "magnetic_order": "ferromagnetic"}, "notes_on_the_results": {"notes": ["At Sn the calculation gives a contact hyperfine field of −1.8 T, counted as positive along the crystal's net spin moment.", "By Löwdin's projections, Sn's valence shell holds 1.33 s and 2.73 p electrons, of which the p orbital along the axis of Vzz holds 0.89 electrons, and the two across it 0.92 each on average. These counts move charge from anions to cations, so they compare only between sites with like neighbours, and to about 0.03 electron. In our tests an imbalance of under 0.2 electron followed the gradient poorly. In a few test crystals an s electron was worth about +3.6 mm/s of shift, and a p electron −0.4."]}, "run_times": {"this_property": ["r²SCAN single point with electric field gradients, 2 runs (11 atoms, spin-polarised): 70 s (600 k-points) and 2.0 min (1,250 k-points) on 16 vCPUs (AMD EPYC).", "r²SCAN single point (11 atoms, 588 k-points, spin-polarised): 77 s on 16 vCPUs (AMD EPYC).", "Together these used 71 vCPU-minutes."]}}